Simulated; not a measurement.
{"formula": "TiRu3O8", "space_group": "Immm", "property": "surface energy and work function", "of": {"face": "(1 1 0)", "termination": "half a plane of Ti, with O at 0.92 Å beneath it as cut"}, "method": {"name": "r²SCAN on a slab", "program": "dft", "known_error": "In our r²SCAN tests on four faces of Fe and Ni, work functions were 0.25 to 1.0 eV too low, and Fe's mean surface energy matched measurement; other magnets' are untested."}, "notes": ["Those differ slightly, which adds to the error of any difference between the runs, and can by itself fail a check.", "The surface stress is rough: in our test on one face of a metal, it went from 0.8 to 1.9 N/m with the mesh and the thickness.", "The moments are sizes, for each element's outermost atoms, however deep those lie. Each is within a sphere whose radius is about 0.4 of its atom's shortest bond, so a change in that bond at the face changes the value by that alone.", "The cut leaves half of one plane on each side, and a face that ends in a whole plane can have very different values.", "The cut breaks 10.4 Ti–O (1.93 to 2.02 Å) and 6.9 Ru–O (1.99 Å) bonds per nm², for the two new faces together.", "The slab is bare and stoichiometric. A learned potential (PET-OMat) chose its cut and starting positions, from which r²SCAN relaxed it. A reconstruction may have been missed, and no other thickness was tried.", "The remaining notes are on the crystal's structure and ground state.", "Without a U, r²SCAN can turn an insulating oxide or halide with moments into a metal.", "r²SCAN can give a metal moments that are too large, or that the real one lacks, and can choose the wrong order."], "caution": "Some of these results are doubtful; see the notes after them.", "values": {"surface_energy_J_per_m2": 1.91, "work_function_eV": 3.59, "tensile_surface_stress_averaged_over_directions_N_per_m": -0.6, "outer_atoms_move_out_from_slab_middle_A": {"Ti": -0.45}, "moment_within_spheres_of_topmost_atoms_μB": {"Ru": 0.59}, "their_moment_within_spheres_in_the_crystal_μB": {"Ru": 1.03}}, "structure": {"cell": {"a": 5.901, "b": 6.562, "c": 6.548}, "sites": [["Ti", "2a", 0, 0, 0], ["Ru", "2b", 0, 0.5, 0.5], ["Ru", "4f", 0.2579, 0.5, 0], ["O", "4g", 0, 0.3082, 0], ["O", "4h", 0, 0.2101, 0.5], ["O", "8m", 0.2402, 0, 0.2002]], "relaxed_in": "r²SCAN", "starting_structure": "an ordered model of a disordered alloy, made by putting other elements into a structure from the Materials Project or the Crystallography Open Database and relaxing it with the learned potential PET-OMat", "slab": {"atoms": 72, "thickness_A": 13.2, "surface_cell": {"a": 6.55, "b": 8.83, "gamma": 90.0}}}, "ground_state": {"method": "r²SCAN", "program": "dft", "energy_above_hull_meV_per_atom": 43, "magnetic_order": "antiferromagnetic", "kind_of_order_is_decided_in_this_method": false}, "notes_on_the_results": {"notes": ["The slab was started in the crystal's magnetic order, and no other was tried, but the spins of some Ru atoms near a face turned over.", "Another cut of this face gives 2.03 J/m², as the mean of its two sides.", "The remaining notes are on the crystal's structure and ground state.", "The magnetic order is undecided, since the lowest states are too close to rank with confidence.", "The ground state leaves out spin–orbit coupling, which is strong on Ru, and can change or remove the moments, and with them the order and any gap."]}, "run_times": {"this_property": ["The learned potential PET-OMat, first guess at the structure, which DFT may not use (24 atoms): 9 s on 4 vCPUs (Intel Xeon).", "The learned potential PET-OMat, screening and relaxations of candidate slabs, 4 runs: from 97 s (at most 96 atoms, 1 face) to 4.7 min (at most 96 atoms, 8 faces) on 16 vCPUs, summing to 13 min.", "r²SCAN relaxation in a fixed cell, 2 runs (spin-polarised, cell with vacuum): 3.8 min (48 atoms, 42 k-points, 16 steps) and 6.6 min (72 atoms, 28 k-points, 11 steps) on 16 vCPUs (AMD EPYC).", "r²SCAN single point, 7 runs (spin-polarised): from 52 s (24 atoms, 900 k-points) to 5.5 min (72 atoms, 60 k-points, cell with vacuum) on 16 vCPUs (AMD EPYC), summing to 18 min.", "r²SCAN relaxation in a fixed cell, 2 runs (72 atoms, 30 k-points, spin-polarised, cell with vacuum): 42 min (7 steps) and 57 min (10 steps) on 16 vCPUs (AMD EPYC).", "Together these used 37 vCPU-hours.", "These runs were for 4 cuts of its faces together."]}}